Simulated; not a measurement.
{"formula": "Be2SiO4", "space_group": "R-3", "property": "electronic permittivity and Born charges", "method": {"name": "HSE06 perturbation theory, with the ions held, on the structure from r²SCAN", "program": "dft", "known_error": "In our tests of HSE06 on 19 crystals without moments, the electronic permittivity was typically 2% from the measured one, and at worst 35% too low."}, "notes": ["The indices and the reflectance, at normal incidence, hold well below the gap and above the vibrations, and the polarisability is by Clausius and Mossotti's relation. A single permittivity is a mean over directions, and the single index and the reflectance follow from the mean electronic permittivity. The principal indices are listed lowest first, and the birefringence is their spread.", "Tensors have x along a and y in the plane of a and b, and a Born tensor is that of the atom at its site's listed position, with a row for each direction of the field. An element's sites are numbered in the structure's order.", "The structure's stability wasn't tested in HSE06.", "The remaining notes are on the crystal's structure and ground state.", "The gap in r²SCAN is typically 20 to 30% too narrow, by our tests."], "values": {"electronic_permittivity": 2.71, "refractive_index": 1.65, "principal_refractive_indices": [1.641, 1.641, 1.657], "birefringence": 0.015, "reflectance_below_the_gap": 0.06, "electronic_polarisability_Å3_per_formula_unit": 5.34, "electronic_permittivity_tensor": [[2.69, 0, 0], [0, 2.69, 0], [0, 0, 2.74]], "born_charges_e": [{"site": "Be1", "mean": 1.93, "tensor": [[1.85, 0.1, -0.1], [0.03, 1.97, 0.03], [0.09, 0.08, 1.98]]}, {"site": "Be2", "mean": 1.93, "tensor": [[1.96, 0.01, 0.12], [0.1, 1.86, -0.04], [-0.09, -0.08, 1.96]]}, {"site": "Si", "mean": 3.22, "tensor": [[3.2, 0.13, -0.02], [0.16, 3.19, 0.02], [0.01, 0.02, 3.26]]}, {"site": "O1", "mean": -1.77, "tensor": [[-1.94, -0.06, -0.01], [-0.11, -2.11, 0.01], [-0.03, -0.02, -1.27]]}, {"site": "O2", "mean": -1.76, "tensor": [[-2.07, 0.02, 0.15], [0.05, -1.16, 0.02], [0.13, -0.02, -2.06]]}, {"site": "O3", "mean": -1.77, "tensor": [[-2.34, 0.05, -0.01], [0.04, -1.15, -0.01], [0, 0, -1.83]]}, {"site": "O4", "mean": -1.77, "tensor": [[-2.09, 0, -0.14], [-0.01, -1.19, -0.02], [-0.14, 0.01, -2.04]]}]}, "measured": ["The measured refractive index is 1.669, for light polarised along c, by grain immersion in white light, on grains of a natural crystal (Swanson et al., NBS Circular 539, 1959).", "The measured refractive index is 1.653, for light polarised in the basal plane, by grain immersion in white light, on grains of a natural crystal (Swanson et al., NBS Circular 539, 1959).", "An index that is measured with visible or near-infrared light lies above its long-wavelength limit, and the more so the nearer the light is to the gap.", "Measured: refractive index 1.654 (phenacite, at 589 nm, single listed index).", "Measured: refractive index 1.7 (phenakite).", "Measured: size of the birefringence 0.016 (phenakite, single crystal, at 589 nm)."], "structure": {"cell": {"a": 12.465, "c": 8.241}, "sites": [["Be", "18f", 0.0156, 0.21, 0.4156], ["Be", "18f", 0.0174, 0.2117, 0.0844], ["Si", "18f", 0.0159, 0.2115, 0.7499], ["O", "18f", 0, 0.6671, 0.5834], ["O", "18f", 0.0868, 0.2089, 0.5847], ["O", "18f", 0.0881, 0.2095, 0.2498], ["O", "18f", 0.0877, 0.2098, 0.9152]], "relaxed_in": "r²SCAN", "starting_structure": "a measured one from the Crystallography Open Database"}, "ground_state": {"method": "r²SCAN", "program": "dft", "energy_above_hull_meV_per_atom": 0, "magnetic_order": "none"}, "run_times": {"this_property": ["HSE06 single point (42 atoms, 2×2×2 k-mesh): 8 s on 16 vCPUs (AMD EPYC).", "HSE06 DFPT permittivity and Born charges with their ground state (42 atoms, 2×2×2 k-mesh, further k-points of its own for the field's response): 51 s on 16 vCPUs (AMD EPYC).", "Together these used 16 vCPU-minutes."]}}